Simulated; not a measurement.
{"formula": "Pb8MnSi6O21", "space_group": "R-3c", "property": "effective masses", "method": {"name": "r²SCAN+U without spin–orbit coupling or phonons, as the bare bands' conductivity masses, averaged over each edge's carriers at 300 K", "program": "The DFT code and BoltzTraP2 26.3.1"}, "notes": ["A carrier's mass is the harmonic mean over directions.", "The distance to the next band is the least at one k-point, among the states within 0.1 eV of the edge.", "A density-of-states mass is that of one band with both spins which would hold as many carriers.", "Spin–orbit coupling on its heavy atoms can change the masses markedly.", "The moments are held in their order, which a real crystal may have lost at 300 K. Another order, even of nearly the same energy, can halve or double a heavy mass.", "These masses can depend strongly on the U, and with the same U two codes differed by a quarter in one of our tests. Real carriers in such a crystal may hop as small polarons, which are left out.", "Coordinates of k are in the reciprocal axes of the conventional cell.", "The remaining notes are on the crystal's structure and ground state.", "In our tests on oxides of divalent Mn or Ni, the gap in r²SCAN with a U was mostly too narrow, by up to 1.8 eV.", "r²SCAN+U can choose the wrong magnetic order, or give one to a crystal that really has none."], "caution": "Some of these results are doubtful; see the notes after them.", "structure": {"cell": {"a": 9.843, "c": 38.44}, "sites": [["Pb", "12c", 0, 0, 0.1628], ["Pb", "36f", 0.0211, 0.2573, 0.4604], ["Mn", "6a", 0, 0, 0.25], ["Si", "36f", -0.004, 0.398, 0.9511], ["O", "18e", 0.387, 0, 0.25], ["O", "36f", -0.047, 0.3786, 0.1823], ["O", "36f", 0.0394, 0.186, 0.2121], ["O", "36f", 0.0613, 0.4767, 0.057]], "relaxed_in": "r²SCAN+U (U = 1.7 eV on Mn)", "starting_structure": "a calculated one from the Materials Project"}, "values": {"electron_mass_mₑ": 2.0, "electron_masses_by_direction_mₑ": {"in the ab plane": 2.1, "along c": 1.8}, "electron_density_of_states_mass_mₑ": 1.5, "effective_density_of_conduction_states_at_300_K_per_cm3": 4.6e+19, "conduction_bottom_at": "Γ", "distance_to_the_next_conduction_band_of_its_spin_eV": 0.12, "distance_to_the_conduction_bottom_of_the_other_spin_eV": 0.01, "hole_mass_mₑ": 13, "hole_masses_by_direction_mₑ": {"in the ab plane": 15, "along c": 11}, "hole_density_of_states_mass_mₑ": 8.1, "effective_density_of_valence_states_at_300_K_per_cm3": 5.8e+20, "valence_top_at": "zone-boundary point k = (0, 0.5, 1)", "distance_to_the_next_valence_band_of_its_spin_eV": 0.0, "distance_to_the_valence_top_of_the_other_spin_eV": 0.63}, "ground_state": {"method": "r²SCAN+U", "program": "dft", "energy_above_hull_meV_per_atom": 0, "magnetic_order": "ferromagnetic", "kind_of_order_is_decided_in_this_method": false}, "notes_on_the_results": {"notes": ["The remaining notes are on the crystal's structure and ground state.", "The crystal's relaxation moved far from the starting structure.", "The magnetic order is undecided, since the lowest states are too close to rank with confidence. The spins lie 8.6 Å or more apart and hardly couple, so they would be paramagnetic at all but the lowest temperatures.", "The gap depends on the order: in r²SCAN+U and on the same k-points, another state, with opposed spins and no net moment, has a gap that is 0.06 eV wider."], "on_the_method": {"known_error": "We have no test on magnets or on bands as narrow as its holes', whose masses depend strongly on the functional and the U, and whose real carriers often hop as small polarons."}}, "run_times": {"this_property": ["r²SCAN+U single point with band energies, 9 runs (72 atoms, 49 k-points, spin-polarised): from 24 s (bands at 1 k-point) to 11 min (bands at 160 k-points) on 16 vCPUs, summing to 36 min.", "BoltzTraP2, band interpolation and Boltzmann transport (72 atoms, 8 bands, 134 irreducible k-points): 6 s on 4 vCPUs (AMD EPYC).", "Together these used 9.7 vCPU-hours."]}}